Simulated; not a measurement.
{"property": "binding energies and charge levels of a defect pair", "host": "wurtzite GaN", "formula": "GaN", "space_group": "P6_3mc", "defect": "Cd on a site of Ga next to F on a site of N", "symbol": "Cd_Ga–F_N", "method": "The defects' values and the gaps are calculated by DFT, and not measured. The main ones are the hybrid HSE06's, with r²SCAN's beside them where those were obtained. The program is the DFT code, a plane-wave PAW code, at 420 eV, with one mean-value k-point in each supercell. In every functional the cell is held at r²SCAN's lattice, and the host's sites and the distances between them are r²SCAN's. At each charge r²SCAN relaxed many starts in the small cell (sites, bonds made or broken, spins and random moves), and the best of those in the main cell. HSE06 then relaxed the best few at the charges that might be stable, with further starts where a carrier might settle on one atom. Charged cells have Kumagai and Oba's correction (Phys. Rev. B 89, 195205), by our own code, with the static permittivity. Band edges are the perfect crystal's in the same functional, a hybrid's from a coarse mesh plus r²SCAN's change to a fine one, and they aren't shifted to the measured gap. As a check of the size, r²SCAN's lowest structures were relaxed again in the large cell. There is no spin–orbit coupling, dispersion term or vibrational energy. Each run's spin is collinear and fixed. Open shells with no net spin were tried only on dangling bonds in a covalent crystal, or where some moments had turned over by themselves. Holes on separate anions were mostly tried only with parallel spins, so their net spin is undecided.", "known_error": "Against 60 measured levels of pairs, most of them in Si and none a deep one in an oxide, this method's HSE06 missed by 0.09 eV on average and by at most 0.42, so close levels or spins may be in the wrong order, and 14 of the 60 came out metastable or at or beyond a band's edge. Against 18 measured binding energies HSE06 missed by 0.21 eV on average and by at most 0.74, nearly always binding too strongly. Other functionals' values weren't checked against measurements. Levels in wide-gap oxides and nitrides are probably less sure, since they move with the share of exact exchange. The large cell moved about 95% of r²SCAN's levels and bindings by 0.09 eV or less, though it tends to move a layered host's further. Searching 61 defects again, with three times the random moves, found a lower state in HSE06 for 5 of them, by 0.2 to 0.5 eV, and at 7 of 183 stable charges.", "definitions": "The two parts are nearest neighbours of their kinds of site, and an interstitial lies beside its partner or on an atom beside it. A binding energy is the separate parts' energy less the pair's, so it's positive where they attract. At a fixed charge the parts share it in the cheapest way that their counted states allow, which may leave a hole (h⁺) or an electron (e⁻) to the crystal. At a given Fermi level each has its own stable charge, and electrons come and go at that level. A neutral defect is the lowest of its neutral state and its charged ones with their carriers given to the crystal, at the band's edge or self-trapped. Each charge has the lowest sites, shape and spin that were found for it, so a level may join states on unlike sites. Levels are thermodynamic. Stable charges, structures and unlabelled values are HSE06's. A level at or just beyond an edge is of a localised state, and may lie inside the real gap, above all where HSE06's is too narrow. Another functional's values are for the same charges, from its own valence band, and may lie outside its own gap. They're left out where no such state was obtained in it, or its lowest isn't counted. A state isn't counted if a carrier has over 30% of its weight spread on the far half of the atoms, so shallow, hydrogen-like levels are missing, and such a donor or acceptor shows as charged across the gap. Nor is one in which the host breaks down at an extreme charge, by joining its anions with more holes than the parts bring or by further atoms leaving their sites, though most that have a milder charge's shape do count, as do most pairs with v_O at +2. Such states weren't searched in full. A state's energy is its cell's less the perfect cell's, with its electrons exchanged at the valence band's top and no reservoir for its atoms. Its nearest atoms are in Å from its middle. An atom's moment is the spin in its share of the cell, which can be a neighbour's dangling bond's. A small v is a vacancy.", "notes_with_values_in_HSE06_unless_they_name_another_method": [], "band_gap_eV": {"HSE06": 3.2, "r2SCAN": 2.35}, "binding_energies": {"at_fixed_charge": [{"reaction": "Cd_Ga(-1) + F_N(+2) → Cd_Ga–F_N(+1)", "binding_eV": {"HSE06": 1.58, "r2SCAN": 1.58, "r2SCAN_in_the_large_cell": 1.57}}, {"reaction": "Cd_Ga(-1) + F_N(0) → Cd_Ga–F_N(-1)", "binding_eV": {"HSE06": 0.79, "r2SCAN": 0.82, "r2SCAN_in_the_large_cell": 0.83}}], "by_fermi_level_in_HSE06": [{"fermi_level": "the valence band's top", "reaction": "Cd_Ga(0) + F_N(+2) + e⁻ → Cd_Ga–F_N(+1)", "binding_eV": {"HSE06": 1.11}}, {"fermi_level": "mid-gap", "reaction": "Cd_Ga(-1) + F_N(+2) → Cd_Ga–F_N(+1)", "binding_eV": {"HSE06": 1.58}}, {"fermi_level": "the conduction band's bottom", "reaction": "Cd_Ga(-1) + F_N(0) → Cd_Ga–F_N(-1)", "binding_eV": {"HSE06": 0.79}}], "between_neutral_defects_in_HSE06": {"binding_eV": {"HSE06": 3.28}, "with_their_carriers_in_the_crystal": ["Cd_Ga–F_N(+1)"]}, "further_apart_in_r2SCAN": {"charge": 1, "about": "Some pairings beyond nearest neighbours, on the nearest pair's kinds of site, each relaxed once at its spin, with no search. A negative energy means that it's bound more strongly.", "pairings": [{"sites_apart_Å": 3.23, "energy_above_the_nearest_pair_eV": {"r2SCAN": 0.69}}, {"sites_apart_Å": 3.73, "energy_above_the_nearest_pair_eV": {"r2SCAN": 0.86}}, {"sites_apart_Å": 3.74, "energy_above_the_nearest_pair_eV": {"r2SCAN": 0.89}}, {"sites_apart_Å": 4.54, "energy_above_the_nearest_pair_eV": {"r2SCAN": 0.85}}, {"sites_apart_Å": 4.54, "energy_above_the_nearest_pair_eV": {"r2SCAN": 0.86}}]}}, "stable_charges_in_HSE06": [1, -1], "charge_transition_levels": [{"transition": "(+1/-1)", "above_valence_band_eV": {"HSE06": 3.08, "r2SCAN": 2.47, "r2SCAN_in_the_large_cell": 2.46}, "below_conduction_band_in_HSE06_eV": 0.12}], "levels_of_metastable_charges_between": [{"transition": "(0/-1)", "above_valence_band_eV": {"HSE06": 2.89, "r2SCAN": 2.3}, "below_conduction_band_in_HSE06_eV": 0.31}], "parts_alone": {"Cd_Ga": {"stable_charges_in_HSE06": [0, -1], "charge_transition_levels": [{"transition": "(0/-1)", "above_valence_band_eV": {"HSE06": 0.47, "r2SCAN": 0.24, "r2SCAN_in_the_large_cell": 0.23}, "below_conduction_band_in_HSE06_eV": 2.73}]}, "F_N": {"stable_charges_in_HSE06": [2, 0], "charge_transition_levels": [{"transition": "(+2/0)", "above_valence_band_eV": {"HSE06": 2.68, "r2SCAN": 2.09, "r2SCAN_in_the_large_cell": 2.09}, "below_conduction_band_in_HSE06_eV": 0.51}], "levels_of_metastable_charges_between": [{"transition": "(+2/+1)", "above_valence_band_eV": {"HSE06": 2.89, "r2SCAN": 2.27, "r2SCAN_in_the_large_cell": 2.28}, "below_conduction_band_in_HSE06_eV": 0.31}, {"transition": "(+1/0)", "above_valence_band_eV": {"HSE06": 2.48, "r2SCAN": 1.91, "r2SCAN_in_the_large_cell": 1.91}, "below_conduction_band_in_HSE06_eV": 0.72}]}}, "states": [{"method": "HSE06", "charge": 2, "stable_for_fermi_levels_eV": null, "net_spin_μB": 1, "structure": "One F lies on a 4-fold site of N, with 3 Ga at 2.12 to 2.19 Å and 1 Cd at 2.38 Å. One Cd lies on a 4-fold site of Ga, with 3 N at 2.10 to 2.17 Å and 1 F at 2.38 Å. Those two atoms are 2.38 Å apart. Its largest moments, in μB, are 0.40 on N and 0.11 on N.", "energy_eV": {"HSE06": -4896.968}, "of_which_Kumagai_Oba_correction_eV": 0.773}, {"method": "HSE06", "charge": 1, "stable_for_fermi_levels_eV": [0.0, 3.08], "net_spin_μB": 0, "structure": "One Cd lies on a 4-fold site of Ga, with 3 N at 2.12 to 2.13 Å and 1 F at 2.41 Å. One F lies on a 4-fold site of N, with 3 Ga at 2.12 to 2.18 Å and 1 Cd at 2.41 Å. Those two atoms are 2.41 Å apart.", "energy_eV": {"HSE06": -4897.333}, "of_which_Kumagai_Oba_correction_eV": 0.24, "nearest_atoms": ["Cd -0.99 0.57 0.39", "F 0.99 -0.57 -0.39", "N -0.83 2.54 -0.38", "N -2.62 -0.55 -0.38", "Ga 0.75 -2.52 0.42", "Ga 2.56 0.61 0.42", "N -0.83 0.48 2.51", "Ga 0.75 -0.43 -2.56"], "next_state_found": {"method": "HSE06", "higher_by_eV": {"HSE06": 0.08}, "net_spin_μB": 0, "structure": "One F lies on a 4-fold site of N, with 3 Ga at 2.14 Å and 1 Cd at 2.40 Å. One Cd lies on a 4-fold site of Ga, with 3 N at 2.12 Å and 1 F at 2.40 Å. Those two atoms are 2.40 Å apart."}}, {"method": "HSE06", "charge": 0, "stable_for_fermi_levels_eV": null, "net_spin_μB": 1, "structure": "One F lies 0.63 Å from a 4-fold site of N, with 3 Ga at 1.95 to 2.48 Å and 1 Cd at 2.36 Å. One Cd lies on a 4-fold site of Ga, with 3 N at 2.15 to 2.18 Å and 1 F at 2.36 Å. Those two atoms are 2.36 Å apart. Its largest moments, in μB, are 0.31 on Ga, 0.13 on F and 0.11 on Cd.", "energy_eV": {"HSE06": -4894.07}, "of_which_Kumagai_Oba_correction_eV": 0}, {"method": "HSE06", "charge": -1, "stable_for_fermi_levels_eV": [3.08, 3.2], "net_spin_μB": 0, "structure": "One F lies between the sites, with 2 Ga at 1.87 to 2.04 Å and 1 Cd at 2.24 Å. One Cd lies on a 4-fold site of Ga, with 3 N at 2.16 to 2.24 Å and 1 F at 2.24 Å. A 4-fold site of N is empty, 1.22 Å from the F and 1.87 Å from the Cd. Those two atoms are 2.24 Å apart.", "energy_eV": {"HSE06": -4891.181}, "of_which_Kumagai_Oba_correction_eV": 0.08, "nearest_atoms": ["F 0.62 0.37 -0.73", "Cd -1.09 0.20 0.71", "Ga 0.49 -2.23 0.70", "Ga 0.47 -0.54 -2.35", "Ga 2.07 0.31 0.71", "N -2.89 -0.69 -0.08", "N -1.12 0.33 2.87", "N -1.13 2.32 -0.03", "N 2.11 2.19 0.05", "N 2.13 0.36 -2.72", "Ga 2.06 2.15 -1.92", "N -1.19 0.35 -2.67"], "next_state_found": {"method": "HSE06", "higher_by_eV": {"HSE06": 0.08}, "net_spin_μB": 0, "structure": "One Cd lies 0.30 Å from a 4-fold site of Ga, with 3 N at 2.23 Å, 1 F at 2.52 Å and 1 Ga at 2.70 Å. One F lies between the sites, with 2 Ga at 1.87 Å. A 4-fold site of N is empty, 1.68 Å from the Cd and 1.18 Å from the F. Those two atoms are 2.52 Å apart."}}], "search": {"charges_tried": [-3, -2, -1, 0, 1, 2, 3], "r2SCAN_relaxations_in_the_small_cell": 359, "r2SCAN_relaxations_in_the_main_cell": 30, "HSE06_relaxations": 12}, "host_crystal": {"lattice": "relaxed in r²SCAN", "primitive_cell_Å": ["3.1830 0.0000 0.0000", "-1.5915 2.7566 0.0000", "0.0000 0.0000 5.1833"], "atoms_Å": ["Ga 0.0000 1.8377 0.0001", "Ga 1.5915 0.9189 2.5917", "N 0.0000 1.8377 1.9530", "N 1.5915 0.9189 4.5447"], "static_permittivity_in_r2SCAN_xx_yy_zz": [9.6, 9.6, 10.6], "supercells": {"small": {"atoms": 72, "nearest_image_Å": 9.9}, "main": {"atoms": 156, "nearest_image_Å": 12.6, "matrix": [[3, -1, 1], [-2, -3, 2], [1, -2, -2]], "k_point": [0.23, 0.27, 0.25]}, "large": {"atoms": 312, "nearest_image_Å": 16.4}}}, "run_times": ["search of many r²SCAN relaxations, four at a time, in the small cell, 11 runs (72 atoms): 642 to 1,218 s each on 16 vCPUs (AMD EPYC, Intel Xeon).", "r²SCAN relaxation, in the main cell, 36 runs: 49 to 373 s each on 8 vCPUs (AMD EPYC, Intel Xeon).", "HSE06 band edges, in the primitive cell (4 atoms): 11 s on 32 vCPUs (AMD EPYC).", "r²SCAN band edges, in the primitive cell, 2 runs (4 atoms): 6 to 9 s each on 32 vCPUs (AMD EPYC).", "HSE06 relaxation, in the main cell, 13 runs: 6 to 19 s each on one H100.", "r²SCAN relaxation, in the large cell: 58 s on 32 vCPUs (AMD EPYC).", "r²SCAN relaxation, in the large cell, 2 runs: 6 s each on one H100."]}